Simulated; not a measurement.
{"formula": "Ba2ZrTiO6", "space_group": "Fm-3m", "property": "point defect", "of": {"defect": "Zr on Ba's site"}, "method": {"name": "r²SCAN supercell at one k-point, searched from several starting structures in PBEsol, relaxed in VASP, given its energies by single points in our DFT code, corrected for its size, and set against HSE06's band edges", "program": "VASP 6.6.1 for the supercells' structures, with our DFT code for their energies, our DFT code for the band edges and the permittivity, and pydefect 0.10.1 for the correction", "known_error": "This sort of defect wasn't checked systematically, but donors' levels deeper than 0.1 eV were 0.4 eV from measured ones on average, and anion vacancies' 0.6 eV; formation energies were 0.5 eV off for Schottky and Frenkel pairs, nearly all in halides, and a like calculation of neutral oxygen vacancies was 0.8 eV off. All those tests but the oxygen vacancies' had VASP's energies for the supercells, and not our DFT code's. The cells weren't relaxed again in our DFT code, which would usually change the energies only slightly. A capture's relaxation and emission peak are more sensitive to that."}, "notes": ["Charges from +2 to 0 were calculated, in a supercell of 60 atoms whose images lie 10.0 Å apart. There, at one mean-value k-point, away from Γ, VASP relaxed seven defect structures with PBEsol, and then, with r²SCAN, the best at each charge that the defect held. A relaxation stops, often at its first step in the second functional, once it is predicted to gain under 4 meV more in the first or 8 meV in the second, and that gain is counted. One that runs out of steps may have up to 50 meV left. The size correction (after Kumagai and Oba) uses a static permittivity of 130.", "Where Zr has a partly filled d or f shell, its levels are less sure, since r²SCAN misplaces such a shell.", "Places off the site weren't searched at a charge of +2, and so small an ion may lie lower at one. Only the nearest neighbours are listed, so longer bonds may be left out. In such a compound of Ti, HSE06's gap may be too wide as well as too narrow, and the levels' depths err with it. The edges' error also passes into the formation energies of charged states, and of those with a shallow or localised carrier.", "The remaining notes are on the crystal's structure and ground state.", "The gap in r²SCAN is typically 20 to 30% too narrow, by our tests."], "caution": "Some of these results are doubtful; see the notes after them.", "structure": {"cell": {"a": 8.191}, "sites": [["Ba", "8c", 0.25, 0.25, 0.25], ["Zr", "4a", 0, 0, 0], ["Ti", "4b", 0.5, 0.5, 0.5], ["O", "24e", 0.2573, 0, 0]], "relaxed_in": "r²SCAN", "starting_structure": "a calculated one from the Open Quantum Materials Database"}, "values": {"host_band_gap_eV": 3.87, "stable_charges": [2, 1, 0], "further_charges_may_be_stable": true, "transition_levels": [{"charges": "+2/+1", "above_valence_band_eV": 3.69, "below_conduction_band_eV": 0.17, "kind": "electron localised at the defect"}, {"charges": "+1/0", "above_valence_band_eV": null, "below_conduction_band_eV": null}], "formation_energy_with_fermi_level_at_valence_band_top_eV": {"+2": -4.53, "+1": -0.83, "0": null}, "formation_energy_with_fermi_level_in_mid_gap_eV": -0.66, "growth_for_these_energies": {"favours_the_defect": "most", "chemical_potentials_from_elements_at_0_K_eV": {"Zr": -2.12, "Ba": -2.2}, "in_equilibrium_with": ["solid BaZrO₃ from the Materials Project", "solid ZrO₂ from the Materials Project", "solid Ba₂Ti₁₃O₂₂ from the Materials Project"]}, "opposite_growth": {"chemical_potentials_from_elements_at_0_K_eV": {"Zr": -9.82, "Ba": -4.86}, "in_equilibrium_with": ["O₂ gas at 1000 K and 1 bar", "solid BaZrO₃ from the Materials Project", "solid Ba₂TiO₄ from the Materials Project"], "adds_to_formation_energy_eV": 5.04}, "unpaired_electrons": {"+2": 0, "+1": 1}, "capture_of_a_carrier": {"charge_before": 1, "captures": "hole", "zero_phonon_line_eV": 3.69, "relaxation_energy_eV": 0.81, "mean_phonon_energy_meV": 78, "huang_rhys_factor": 10.4, "classical_barrier_to_nonradiative_capture_eV": 2.56, "emission_peak_if_radiative_eV": 2.88, "emission_width_at_300_K_eV": 0.62}}, "ground_state": {"method": "r²SCAN", "program": "our DFT code", "energy_above_hull_meV_per_atom": 1, "magnetic_order": "none"}, "notes_on_the_results": {"notes": ["Aligned by the mean electrostatic potential, HSE06's valence-band top lies 0.72 eV below r²SCAN's, and its conduction-band bottom 0.39 eV above r²SCAN's, whose gap is 2.76 eV with the supercell's settings. Unless it is said below, a deep level stays put while those edges move, so its depth changes by that edge's shift.", "The formation energies and levels are from single points in our DFT code with r²SCAN, at the same k-point, on the structures that VASP relaxed: the perfect cell's and the defect's at a charge of +2, and also as the trapped electron distorts it. The elements' energies are our DFT code's too, as the chemical potentials are. The structures, the spins, the orbitals that decide which states count, the band masses and the relaxation that follows a capture are VASP's. So are r²SCAN's own gap and band edges above, and the energy by which the perfect crystal traps a carrier, which therefore compares only roughly with the energies here.", "At the level (+2/+1) the electron is localised on a single Ti (one with 6 O neighbours). Its energy is taken from the orbital that it fills, in the distorted cell with that orbital empty, since r²SCAN would spread it out, and moves with the conduction-band bottom from r²SCAN to HSE06. The level (+1/0) isn't given: a further electron may well be held like the one before it, but this method can't show how deeply. It isn't known whether the defect can turn negative.", "At a charge of +2, it has 6 O at 2.04 to 2.31 Å, where Ba had 12 O at 2.90 Å (of which 6 O are now 3.31 to 3.71 Å away), and lies 0.9 Å off the site. At a charge of +1 the defect has the localised electron. 78% of its orbital is on one Ti. The Ti's 6 bonds to O, of 1.88 to 2.16 Å, change by between −0.04 and +0.13 Å.", "At a charge of +1 the defect can capture a hole from the valence-band top, which frees 3.69 eV. The atoms then move, by 1.6 amu^½ Å in mass-weighted distance, and give 0.81 eV to phonons, so the emission peaks at 2.88 eV. Of that relaxation, 0.34 eV is the correction for the cell's size, mostly for the ions' polarisation beyond it. The motion and its forces are only those within the cell. By the forces that set off that motion, the phonons' mean energy is 78 meV, and so the Huang–Rhys factor is 10. That makes the band 0.59 eV wide at half its height in the cold, and 0.62 eV at 300 K. The two states' parabolas cross 2.6 eV up, which is the classical barrier to capture without light. Any error in HSE06's gap passes into these energies. Stiff modes rule the phonons' mean energy, so the Huang–Rhys factor is a lower bound. The hole is taken from its band's edge, though by this method it first traps itself in this crystal, by 0.27 eV, which would lower the zero-phonon line by as much. In our tests in GaN, this method's emission peaks were 0.15 to 0.9 eV too low.", "These numbers aren't settled, and are only for information. With the Fermi level at the valence-band top, the formation energy came out at 3.03 eV or less at a charge of 0. A bound isn't a run's energy, but that of the next charge with a weakly bound carrier added.", "O₂ is taken as no richer than at 1000 K and 1 bar, and all else is at 0 K. With the Fermi level less than 2.26 eV above the valence-band top its energy is below zero, so it would form until it had pushed the Fermi level back."]}, "run_times": {"this_property": ["Our DFT code, r²SCAN single point, 4 runs: from 6 s (10 atoms, 4×4×4 k-mesh) to 36 s (60 atoms, 1 k-point, charged cell) on 4 vCPUs, summing to 97 s.", "Our DFT code, HSE06 single point (10 atoms, 4×4×4 k-mesh): 10 s on 16 vCPUs (AMD EPYC).", "Our DFT code, r²SCAN single point with band energies, 2 runs (10 atoms, 5×5×5 k-mesh): 5 s (bands at 4 k-points) and 7 s (bands at 16 k-points) on 4 vCPUs.", "Our DFT code, r²SCAN DFPT Γ-point phonons, permittivity and Born charges with their ground state (10 atoms, 5×5×5 k-mesh, further k-points of its own for the field's response): 14 s on 16 vCPUs (AMD EPYC).", "pydefect, finite-size charge corrections, 8 runs: 2 to 5 s each on 4 vCPUs, summing to 23 s.", "Its runs, timed or not, include those on the perfect crystal, and any on an element, but not those behind its hull of competing phases."]}}